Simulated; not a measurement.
{"formula": "Ba3Zr2VO9", "space_group": "C2/m", "property": "altermagnetism and spin splitting", "method": {"name": "r²SCAN+U (U = 1 eV on V)", "program": "dft", "known_error": "Its classing of a given order agreed with a second analysis for all 137 antiferromagnets in our tests, so it is as sure as the calculated order and structure."}, "notes": ["These values belong to the calculated collinear order, which may well not be the real one, and another order would have others.", "In the calculated order, spins are opposed in half of the V–V pairs at 5.81 Å and in all at 5.85 Å. The real crystal's pattern can be another.", "The remaining notes are on the crystal's structure and ground state.", "r²SCAN+U can choose the wrong magnetic order, or give one to a crystal that really has none.", "A U can give moments to a compound with one d electron that really has none, as it does the metal SrVO₃, and VO₂, whose ions really pair.", "With a U, an order of the d orbitals can distort a crystal far more than it really does."], "caution": "The crystal's structure or ground state is in some doubt; see the notes after the results.", "values": {"is_altermagnet": false, "largest_spin_moment_within_a_sphere_μB": 0.79}, "structure": {"cell": {"a": 10.038, "b": 5.851, "c": 7.137, "beta": 90.82}, "sites": [["Ba", "2a", 0, 0, 0], ["Ba", "4i", 0.334, 0, 0.3362], ["Zr", "4i", 0.3341, 0, 0.826], ["V", "2c", 0, 0, 0.5], ["O", "2b", 0, 0.5, 0], ["O", "4e", 0.25, 0.25, 0], ["O", "4i", 0.1522, 0, 0.6569], ["O", "8j", 0.0844, 0.2442, 0.3409]], "relaxed_in": "r²SCAN+U (U = 1 eV on V)", "starting_structure": "a calculated one from the Alexandria database"}, "ground_state": {"method": "r²SCAN+U", "program": "dft", "energy_above_hull_meV_per_atom": 28, "magnetic_order": "antiferromagnetic"}, "notes_on_the_results": {"notes": ["It isn't an altermagnet, since a translation takes one spin's atoms to the other's, which makes the two spins' bands the same at every k-point. None of the orders that were searched is one.", "The remaining notes are on the crystal's structure and ground state.", "The crystal's relaxation began in space group P-3m1 with 15 atoms in the primitive cell, and didn't keep that symmetry.", "The lowest calculated mixture of competing phases rests on the fitted energy of V, with which that metal's compounds are usually off by 0.1 eV for each of its atoms, and seldom by over 0.3. Alloys and other metal-rich compounds of V are left out in r²SCAN+U, and one of them might lower the mixture."]}}